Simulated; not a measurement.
{"formula": "CuAlSe2", "space_group": "I-42d", "property": "vacancy", "of": {"defect": "Se vacancy", "charge": 0}, "method": {"name": "r²SCAN supercell, relaxed in a fixed cell", "program": "dft", "known_error": "In 25 pure metals the vacancy's energy was 0.3 eV from the measured one on average and up to 1.1 eV off, and five vacancies other than O's in compounds with a gap were 0.2 to 1.1 eV too low; no alloy or metallic compound was checked, and of magnetic compounds only two oxides, whose O vacancies were 0.3 and 0.9 eV too high."}, "notes": ["It is in a supercell of 64 atoms that repeats every 11.2 Å.", "In the compound the chemical potential of Se is at most its element's, and wherever it is lower, the vacancy costs less by as much.", "Only the neutral defect was calculated, though in a crystal with a gap a charged one may cost less.", "The remaining notes are on the crystal's structure and ground state.", "r²SCAN puts Cu's and Ag's filled d levels too high, so such a compound's gap is typically 0.6 to 1.1 eV too narrow, and can close."], "values": {"formation_energy_with_its_atom_put_in_its_element_eV": 3.45, "the_same_with_no_atom_moved_eV": 4.57, "element_as": "trigonal Se (space group P3_121)", "change_of_net_moment_muB": 0.0}, "structure": {"cell": {"a": 5.595, "c": 11.049}, "sites": [["Cu", "4a", 0, 0, 0], ["Al", "4b", 0, 0, 0.5], ["Se", "8d", 0.2526, 0.25, 0.125]], "relaxed_in": "r²SCAN", "starting_structure": "a measured one from the Crystallography Open Database"}, "ground_state": {"method": "r²SCAN", "program": "dft", "energy_above_hull_meV_per_atom": 0, "magnetic_order": "none"}, "notes_on_the_results": {"notes": ["Relaxing moves the nearest atoms: 2 Al by 0.35 Å inwards on average; 2 Cu by 1.02 Å inwards on average. The distances that shorten by 0.4 Å or more, to under 3.6 Å, are 1 Cu–Cu from 3.93 to 2.43 Å, 2 Al–Cu from 3.96 to 2.71 Å, 2 Al–Cu from 3.93 to 2.83 Å and 1 Al–Al from 3.93 to 3.50 Å.", "The crystal's gap in r²SCAN is 1.50 eV, and the vacancy leaves 2.0 empty states in it, about 0.9 eV above the valence band. Its filled levels lie in the valence band or near it, so any electrons that it frees lie that low, which doesn't rule out a deep donor.", "A learned potential (PET-OMat) gave DFT its first guess. It also pushed the atoms around this vacancy to look for other minima, and the lowest that it reached in that way led DFT to the form that counts. Such a search can miss a still lower one. Also relaxed: the same site from its first guess, 0.19 eV higher (its largest move is Cu's 0.56 Å and its shortest new contact is Al–Al at 2.86 Å)."]}, "run_times": {"this_property": ["The learned potential PET-OMat, relaxations of a supercell with a vacancy (63 atoms, 1 defect position): 40 s on 16 vCPUs (AMD EPYC).", "r²SCAN relaxation in a fixed cell, 3 runs (9 k-points): from 38 s (63 atoms, 4 steps) to 55 s (63 atoms, 8 steps) on 16 vCPUs (AMD EPYC), summing to 2.2 min.", "r²SCAN relaxation in a fixed cell (63 atoms, 9 k-points, 5 steps): 2.7 min on 4 vCPUs (Intel Xeon 6975P-C).", "r²SCAN single point, 5 runs (63 atoms): from 40 s (16 k-points) to 56 s (9 k-points, spin-polarised) on 16 vCPUs, summing to 3.9 min.", "r²SCAN single point (63 atoms, 9 k-points, spin-polarised): 5 s on one H100 GPU.", "r²SCAN single point, 4 runs: from 6 s (8 atoms, 72 k-points) to 9.9 min (63 atoms, 9 k-points, spin-polarised) on 4 vCPUs, summing to 12 min.", "Together these used 2.8 vCPU-hours and 5 s of an H100.", "Its runs, timed or not, include those on the perfect crystal, but not any shared ones behind its element's energy."]}}